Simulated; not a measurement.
{"formula": "AgAu", "space_group": "Pmma", "property": "orbital make-up of the electronic states", "method": {"name": "r²SCAN, with Löwdin's projections of the states", "program": "our DFT code", "known_error": "In our tests on 61 crystals, our DFT code and VASP agreed within 0.05 eV on a centre and 1 point on a share nine times in ten, but another choice of orbitals often changes a share by 10 to 60% of itself, and typically moves a centre by 0.1 eV, or by 0.3 for an early metal's d and 0.7 for a metal's p."}, "notes": ["Our DFT code projects the states on free atoms' orbitals, made orthogonal by Löwdin's method, and our own script averages over energy, so counts and shares are approximate.", "A shell's centre is the mean energy of the middle 80% of its filled states, over all its element's atoms, and its marks are the means around their 10% and 90% points. Its count includes its share of the bonds, so a formally empty shell has one too.", "Energies are from the Fermi level, and states are counted down to −12 eV. A shell may have gaps between its marks, so its centre is a mean and needn't be a level. Weight in a distant band can pull a mark far out, and the centre too.", "Densities of states are of both spins, and are converged to about 5%, except beside narrow peaks and in dips. Those at the Fermi level are averaged over about 0.1 eV, so beside a steep edge they take in its tail.", "These states are calculated without spin–orbit coupling, which would split Au 5d."], "caution": "Some of these results are doubtful; see the notes after them.", "values": {"filled_shells": {"Ag 4d": {"electrons_per_atom": 9.9, "centre_eV": -4.58, "lower_mark_eV": -6.2, "upper_mark_eV": -2.9}, "Au 5d": {"electrons_per_atom": 9.8, "centre_eV": -4.28, "lower_mark_eV": -6.2, "upper_mark_eV": -2.6}}, "states_at_the_fermi_level_per_eV_per_atom": 0.25, "mean_states_per_eV_per_atom_in_ranges_from_the_fermi_level": {"−1.5 to 0 eV": 0.24, "−0.3 to 0 eV": 0.25, "0 to 0.3 eV": 0.24, "0 to 1.5 eV": 0.25}, "shares_at_the_fermi_level_percent": {"Au 5d": 12, "Ag 4d": 9, "the rest": 79}, "states_at_the_fermi_level_per_eV_per_atom_of_its_element": {"Ag 4d": 0.044, "Au 5d": 0.062}}, "structure": {"cell": {"a": 4.802, "b": 2.862, "c": 5.069}, "sites": [["Ag", "2e", 0.25, 0, 0.1646], ["Au", "2f", 0.25, 0.5, 0.6663]], "relaxed_in": "r²SCAN", "starting_structure": "a calculated one from the Alexandria database"}, "ground_state": {"method": "r²SCAN", "program": "our DFT code", "energy_above_hull_meV_per_atom": 7, "magnetic_order": "none"}, "notes_on_the_results": {"notes": ["Within 1.5 eV of the Fermi level the density of states, per eV and atom and averaged over about 0.1 eV, is highest (0.29) at +0.40 eV. Within 1.5 eV of the Fermi level it is lowest (0.23) at −1.30 eV.", "The rest of the states lies in shells that aren't named, such as most elements' outer s, or in no orbital, as between the atoms. At the Fermi level it is so large that the named shells are a poor description. Most metals' empty p shells aren't projected on, so their neighbours' counts and shares take in part of that weight.", "The remaining notes are on the crystal's structure and ground state.", "The crystal lies 7 meV per atom above another structure of this formula, one built by analogy with a form of CuAu, in space group P4/mmm."]}, "run_times": {"this_property": ["Our DFT code, r²SCAN single point with density of states (4 atoms, 672 k-points, 4,186-point k-mesh for the density of states): 57 s on 4 vCPUs (Intel Xeon)."]}}